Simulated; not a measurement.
{"property": "hyperfine couplings of a paramagnetic defect, as ESR and ENDOR would see them", "host": "orthorhombic Si₂N₂O", "formula": "Si2N2O", "defect": "C on a site of N next to C on a site of N", "symbol": "C_N–C_N", "charge": -1, "spin_S": "1/2", "method": "Every coupling is calculated by DFT, and not measured, in the plane-wave PAW program VASP 6.6.1 (a patched build), with the tensors as in Szász, Hornos, Marsman and Gali (Phys. Rev. B 88, 075202). Each is under its method's name: the screened hybrid HSE06; DD-PBE0, an unscreened hybrid with a share of 1/ε∞ = 0.311 of exact exchange (with ε∞ from r²SCAN in our DFT code); the meta-GGA r²SCAN; or the GGA PBEsol. With less exact exchange a trapped carrier tends to spread further. The cell has 160 sites, on r²SCAN's lattice from our DFT code, with the Γ point alone, a cutoff of 400 eV and the PAW files C, N, O and Si_GW. The starting structure and the spin came from an earlier search over sites, shapes and spins, in r²SCAN and HSE06 in our DFT code. HSE06 relaxed it at that spin, aiming at forces under 0.05 eV/Å. Each method was then made self-consistent at that one structure and spin, from HSE06's orbitals. The contact term includes VASP's perturbative term for the core's polarisation at C, N and O, which VASP finds with a GGA's potential in every method. It leaves out the frozen core's polarisation at Si. The calculation is scalar-relativistic, with no spin–orbit coupling, and so has no g shift and no orbital term. It has no vibrations either. Nuclear spins, moments and abundances are from EasySpin's table, after Stone (IAEA INDC(NDS)-0658 and 0650).", "lab_check": "For nuclei other than transition-metal guests' own, the method passed its check against 73 measured couplings of 45 centres: HSE06's median error in a coupling's size was 7%, with 65 within 30%. DD-PBE0's was 7%, r²SCAN's 10% and PBEsol's 19%. HSE06's median error in 16 measured quadrupole couplings' sizes was 8%, and 58 of 71 centres had the point group of their source's model. Signs weren't checked, and many of the measured values were read from abstracts or from others' tables. Another 8 measured centres have no finished calculation.", "known_error": "In tests in HSE06 on a few centres, the largest coupling of the atom with the most spin changed by up to 7% in a cell twice as large (5 centres, in SiC, AlN, Si₃N₄ and HfO₂), by up to 3% with a higher cutoff and finer grids (9 centres), and by under 1% when relaxed further (10). In the first two of those tests, weaker couplings changed by up to 11% and 6%. All of those were at the Γ point. For five more centres in smaller cells of InGaZnO₄, In₂O₃ and ZnO, three of them at a mean-value point, the higher cutoff and finer grids changed none by over 4%. In narrower gaps the spin reaches further, and the errors are larger: for Se⁺ in Si, in PBEsol, 512 sites on a mesh changed the nearest Si's coupling by about 20%, and a weaker one by over a factor of two. Each PAW file was tested on a few small radicals or free ions, against all-electron X2C in PySCF in the same functional, with the coupling's operator by our own code. Each isotope below has VASP's error in a for the worst test with s-like spin, and for the worst with pure p or d spin, whose a comes from polarisation alone, where there was such a test. Those errors are percentages of the all-electron HSE06 value, and a positive one lies on the side away from zero. With p or d spin, much of r²SCAN's and PBEsol's difference from HSE06 in a is this error in the core's treatment, so b and the atoms' spins compare the functionals more fairly. The field gradients weren't tested in that way. Quadrupole couplings of B, Zn, Ga, Ge and In may be somewhat off. Searching 61 defects again, with three times the random moves, found a lower state at 7 of their 183 stable charges (4%).", "definitions": "Couplings are for H = S·A·I, with the state's whole spin S, and include the sign of the isotope's magnetic moment. The isotropic part a is the contact term. The axial part b is half of the dipolar principal value of largest size, so an axial tensor has a + 2b along its axis and a − b across it. At g = 2, 28.0 MHz splits a line by 1 mT. Vzz is the electric field gradient's principal value of largest size, and η is |Vxx − Vyy|/|Vzz|. In the methods other than HSE06, b and Vzz are from the principal values whose axes lie nearest to HSE06's. An atom's spin is the net spin, in electrons, of all the space that is nearer to it than to any other atom, so a vacancy's is shared among its neighbours. The parts by angular momentum are those within its PAW sphere, which misses much of a diffuse orbital and can take in some of a neighbour's. Places are in Å from the defect's middle. They and the axes are in the Cartesian frame of the primitive cell below. A small v is a vacancy.", "structure_in_HSE06": {"in_words": "One C lies on a 3-fold site of N, with 3 Si at 1.78 to 1.80 Å. One C lies on a 3-fold site of N, with 3 Si at 1.75 to 1.76 Å. Those two atoms are 2.82 Å apart.", "atoms_as_element_x_y_z_spin": ["C -0.35 -1.37 0.00 0.65", "C 0.35 1.37 0.00 0.19", "Si 0.65 1.22 1.72 0.00", "Si -0.72 0.22 -0.78 0.00", "Si 0.71 2.92 -0.75 0.02", "Si 0.65 -2.63 -0.76 0.02", "Si -0.67 -1.50 1.75 0.02"]}, "spin_on_all_atoms_by_element": {"HSE06": {"C": 0.84, "N": 0.05, "O": 0.04, "Si": 0.06}, "DD-PBE0": {"C": 0.85, "N": 0.05, "O": 0.04, "Si": 0.06}, "r²SCAN": {"C": 0.84, "N": 0.06, "O": 0.05, "Si": 0.05}, "PBEsol": {"C": 0.79, "N": 0.07, "O": 0.06, "Si": 0.08}}, "isotopes": {"¹³C": {"I": "1/2", "γ/2π_MHz/T": 10.708, "natural_abundance_percent": 1.07, "tests_on_radicals": {"with s-like spin": {"all_electron_a_in_HSE06_MHz": 288, "VASP's_error_percent": {"HSE06": 1, "r²SCAN": 9, "PBEsol": 5}}, "with pure p spin": {"all_electron_a_in_HSE06_MHz": 83.2, "VASP's_error_percent": {"HSE06": 5, "r²SCAN": 40, "PBEsol": 19}}, "VASP's_error_in_b_in_HSE06_percent": 3}}, "²⁹Si": {"I": "1/2", "γ/2π_MHz/T": -8.465, "natural_abundance_percent": 4.6832, "tests_on_radicals": {"with s-like spin": {"all_electron_a_in_HSE06_MHz": -416, "VASP's_error_percent": {"HSE06": 1, "r²SCAN": -5, "PBEsol": 2}}, "with pure p spin": {"all_electron_a_in_HSE06_MHz": -145, "VASP's_error_percent": {"HSE06": 3, "r²SCAN": -15, "PBEsol": 8}}, "VASP's_error_in_b_in_HSE06_percent": -1}}, "¹⁷O": {"I": "5/2", "γ/2π_MHz/T": -5.774, "Q_barn": -0.0256, "natural_abundance_percent": 0.038, "tests_on_radicals": {"with s-like spin": {"all_electron_a_in_HSE06_MHz": -275, "VASP's_error_percent": {"HSE06": 3, "r²SCAN": 15, "PBEsol": 6}}, "with pure p spin": {"all_electron_a_in_HSE06_MHz": -58.8, "VASP's_error_percent": {"HSE06": 5, "r²SCAN": 69, "PBEsol": 19}}, "VASP's_error_in_b_in_HSE06_percent": 2}}, "¹⁴N": {"I": "1", "γ/2π_MHz/T": 3.078, "Q_barn": 0.02044, "natural_abundance_percent": 99.632, "tests_on_radicals": {"with s-like spin": {"all_electron_a_in_HSE06_MHz": 127, "VASP's_error_percent": {"HSE06": 2, "r²SCAN": 13, "PBEsol": 5}}, "with pure p spin": {"all_electron_a_in_HSE06_MHz": 26.2, "VASP's_error_percent": {"HSE06": 6, "r²SCAN": 67, "PBEsol": 22}}, "VASP's_error_in_b_in_HSE06_percent": 3}}}, "about_the_shells": "No symmetry was imposed on the runs. The approximate point group has those of the crystal's operations that keep the nearby atoms within 0.07 Å (0.2 Å in a flexible network, if its bonds match), and the main spins and their couplings within 15%, in HSE06 or on a mesh if one was run. Spins and tensors are averaged over it, since the supercell and its k-point often have less symmetry than the defect. Where they split like nuclei by more than that, the group found is too low. A shell is the nuclei of one element that lie about as far from the defect's middle and whose principal values match within about 5% of the largest, by symmetry or by chance. Its values are their mean, and its place, neighbours and axis are those of one of them. Only the defect's own atoms, those with the most spin and the most strongly coupled are given, and none that lies nearly as close to the defect's image in the next cell. The values are for one frozen structure, whose spin can be gathered on fewer atoms than ESR finds. A real centre that hops or tunnels between like distortions shows their average, and one on another of the host's sites may differ.", "approximate_point_group": "C1", "shells": [{"nucleus": "¹³C", "count": 1, "role": "the defect's own and the one with the most spin in HSE06", "place_Å": "-0.35 -1.37 0.00", "neighbours": "3 Si at 1.78 to 1.80 Å", "spin_on_each_atom": {"HSE06": 0.652, "DD-PBE0": 0.684, "r²SCAN": 0.629, "PBEsol": 0.533}, "spin_in_its_sphere_in_HSE06": {"s": 0.017, "p": 0.316}, "isotropic_a_MHz": {"HSE06": 45.0, "DD-PBE0": 48.7, "r²SCAN": 85.2, "PBEsol": 28.3}, "core's_part_of_a_in_HSE06_MHz": -64.7, "axial_b_MHz": {"HSE06": 56.7, "DD-PBE0": 59.1, "r²SCAN": 56.5, "PBEsol": 45.8}, "principal_values_in_HSE06_MHz": [158, -11.8, -11.5], "axis_of_b_in_HSE06": "0.82 0.53 0.21"}, {"nucleus": "¹³C", "count": 1, "role": "the defect's own", "place_Å": "0.35 1.37 0.00", "from_the_nearest_atom_with_the_most_spin_Å": 2.82, "neighbours": "3 Si at 1.75 to 1.76 Å", "spin_on_each_atom": {"HSE06": 0.189, "DD-PBE0": 0.166, "r²SCAN": 0.208, "PBEsol": 0.253}, "spin_in_its_sphere_in_HSE06": {"s": 0.011, "p": 0.098}, "isotropic_a_MHz": {"HSE06": 53.3, "DD-PBE0": 53.1, "r²SCAN": 63.5, "PBEsol": 50.7}, "core's_part_of_a_in_HSE06_MHz": -19.0, "axial_b_MHz": {"HSE06": 17.1, "DD-PBE0": 15.2, "r²SCAN": 19.1, "PBEsol": 21.7}, "principal_values_in_HSE06_MHz": [87.5, 36.4, 35.9], "axis_of_b_in_HSE06": "-0.56 0.79 0.23"}, {"nucleus": "²⁹Si", "count": 1, "place_Å": "-0.72 0.22 -0.78", "from_the_nearest_atom_with_the_most_spin_Å": 1.8, "neighbours": "1 O at 1.64 Å, 1 N at 1.75 Å and 2 C at 1.75 to 1.80 Å", "spin_on_each_atom": {"HSE06": -0.004, "DD-PBE0": -0.005, "r²SCAN": -0.007, "PBEsol": 0.002}, "spin_in_its_sphere_in_HSE06": {"s": -0.004, "p": -0.009, "d": 0.006}, "isotropic_a_MHz": {"HSE06": 36.1, "DD-PBE0": 37.6, "r²SCAN": 33.9, "PBEsol": 29.7}, "axial_b_MHz": {"HSE06": -0.64, "DD-PBE0": -0.63, "r²SCAN": -0.71, "PBEsol": -0.45}, "principal_values_in_HSE06_MHz": [37.2, 36.2, 34.8], "axis_of_b_in_HSE06": "-0.05 -0.21 0.98"}, {"nucleus": "²⁹Si", "count": 1, "place_Å": "-0.67 -1.50 1.75", "from_the_nearest_atom_with_the_most_spin_Å": 1.79, "neighbours": "1 O at 1.64 Å, 2 N at 1.72 to 1.73 Å and 1 C at 1.79 Å", "spin_on_each_atom": {"HSE06": 0.02, "DD-PBE0": 0.02, "r²SCAN": 0.017, "PBEsol": 0.02}, "spin_in_its_sphere_in_HSE06": {"s": -0.003, "p": -0.003, "d": 0.01}, "isotropic_a_MHz": {"HSE06": 32.3, "DD-PBE0": 34.6, "r²SCAN": 30.8, "PBEsol": 23.3}, "axial_b_MHz": {"HSE06": -1.46, "DD-PBE0": -1.51, "r²SCAN": -1.4, "PBEsol": -1.35}, "principal_values_in_HSE06_MHz": [34.2, 33.3, 29.3], "axis_of_b_in_HSE06": "0.86 0.51 -0.02"}, {"nucleus": "²⁹Si", "count": 1, "place_Å": "0.65 -2.63 -0.76", "from_the_nearest_atom_with_the_most_spin_Å": 1.78, "neighbours": "1 O at 1.63 Å, 2 N at 1.73 to 1.74 Å and 1 C at 1.78 Å", "spin_on_each_atom": {"HSE06": 0.02, "DD-PBE0": 0.02, "r²SCAN": 0.016, "PBEsol": 0.019}, "spin_in_its_sphere_in_HSE06": {"s": -0.003, "p": -0.003, "d": 0.009}, "isotropic_a_MHz": {"HSE06": 30.2, "DD-PBE0": 32.6, "r²SCAN": 28.8, "PBEsol": 21.2}, "axial_b_MHz": {"HSE06": -1.51, "DD-PBE0": -1.57, "r²SCAN": -1.41, "PBEsol": -1.35}, "principal_values_in_HSE06_MHz": [32.0, 31.3, 27.2], "axis_of_b_in_HSE06": "0.85 0.48 0.24"}, {"nucleus": "²⁹Si", "count": 1, "place_Å": "0.71 2.92 -0.75", "from_the_nearest_atom_with_the_most_spin_Å": 4.47, "neighbours": "1 O at 1.64 Å, 2 N at 1.74 to 1.75 Å and 1 C at 1.76 Å", "spin_on_each_atom": {"HSE06": 0.017, "DD-PBE0": 0.016, "r²SCAN": 0.018, "PBEsol": 0.021}, "spin_in_its_sphere_in_HSE06": {"s": 0.002, "p": 0.005, "d": 0.005}, "isotropic_a_MHz": {"HSE06": -17.2, "DD-PBE0": -17.9, "r²SCAN": -18.0, "PBEsol": -15.1}, "axial_b_MHz": {"HSE06": -2.88, "DD-PBE0": -2.79, "r²SCAN": -3.07, "PBEsol": -2.92}, "principal_values_in_HSE06_MHz": [-23.0, -14.8, -13.9], "axis_of_b_in_HSE06": "-0.52 -0.58 0.63"}, {"nucleus": "¹⁷O", "count": 1, "place_Å": "2.23 -2.31 -0.50", "from_the_nearest_atom_with_the_most_spin_Å": 2.79, "neighbours": "2 Si at 1.61 to 1.63 Å", "spin_on_each_atom": {"HSE06": 0.012, "DD-PBE0": 0.013, "r²SCAN": 0.013, "PBEsol": 0.013}, "spin_in_its_sphere_in_HSE06": {"s": 0.002, "p": 0.009}, "isotropic_a_MHz": {"HSE06": -12.8, "DD-PBE0": -13.5, "r²SCAN": -13.1, "PBEsol": -11.5}, "core's_part_of_a_in_HSE06_MHz": 1.26, "axial_b_MHz": {"HSE06": -2.06, "DD-PBE0": -2.1, "r²SCAN": -2.18, "PBEsol": -1.99}, "principal_values_in_HSE06_MHz": [-17.0, -10.8, -10.7], "axis_of_b_in_HSE06": "0.70 -0.61 -0.37", "quadrupole_coupling_eQVzz/h_MHz": {"HSE06": -5.24, "DD-PBE0": -5.29, "r²SCAN": -4.97, "PBEsol": -4.88}, "η_in_HSE06": 0.12}, {"nucleus": "¹⁴N", "count": 1, "place_Å": "-0.25 4.16 0.02", "from_the_nearest_atom_with_the_most_spin_Å": 5.53, "neighbours": "3 Si at 1.71 to 1.75 Å", "spin_on_each_atom": {"HSE06": 0.012, "DD-PBE0": 0.011, "r²SCAN": 0.015, "PBEsol": 0.018}, "spin_in_its_sphere_in_HSE06": {"s": 0.002, "p": 0.007}, "isotropic_a_MHz": {"HSE06": 4.92, "DD-PBE0": 4.53, "r²SCAN": 5.91, "PBEsol": 6.12}, "core's_part_of_a_in_HSE06_MHz": -0.48, "axial_b_MHz": {"HSE06": 0.63, "DD-PBE0": 0.56, "r²SCAN": 0.75, "PBEsol": 0.9}, "principal_values_in_HSE06_MHz": [6.19, 4.31, 4.27], "axis_of_b_in_HSE06": "0.03 0.99 0.13", "quadrupole_coupling_eQVzz/h_MHz": {"HSE06": -2.24, "DD-PBE0": -2.25, "r²SCAN": -2.14, "PBEsol": -2.09}, "η_in_HSE06": 0.09}], "agreement_between_methods": {"about": "Each is against HSE06. The overlap is 1 − Σ|s − s′|/Σ(|s| + |s′|) over all atoms, and is 1 where their spins are the same. The counts and the mean are over the shells above that have a principal value of 5 MHz or more in HSE06, and the mean is of the changes' sizes, in the principal value whose axis lies nearest to that of HSE06's largest.", "DD-PBE0": {"overlap_of_the_atoms'_spins": 0.97, "shells_with_the_same_sign_of_a": "8 of 8", "same_strongest_shell": true, "mean_change_in_the_largest_principal_value_percent": 6}, "r²SCAN": {"overlap_of_the_atoms'_spins": 0.97, "shells_with_the_same_sign_of_a": "8 of 8", "same_strongest_shell": true, "mean_change_in_the_largest_principal_value_percent": 10}, "PBEsol": {"overlap_of_the_atoms'_spins": 0.88, "shells_with_the_same_sign_of_a": "8 of 8", "same_strongest_shell": true, "mean_change_in_the_largest_principal_value_percent": 19}}, "host_crystal": {"space_group": "Cmc2_1", "primitive_cell_Å": ["0.0000 0.0000 4.8559", "4.4423 2.7505 0.0000", "-4.4423 2.7505 0.0000"], "supercell_matrix": [[-2, 2, 1], [-2, -2, -1], [0, -2, 1]], "nearest_image_Å": 13.5}, "run_times": ["a rough start in PBEsol or PBEsol+U, an HSE06 relaxation, and the couplings in HSE06 and then in the three other methods, in VASP (160 atoms): 5,633 s on 16 vCPUs (AMD EPYC)."]}